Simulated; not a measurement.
{"formula": "FeP2O6", "space_group": "C2/c", "property": "electronic permittivity and Born charges", "method": {"name": "HSE06 perturbation theory, with the ions held, on the structure from r²SCAN+U (U = 2.5 eV on Fe), in its magnetic order", "program": "dft", "known_error": "In our tests of HSE06 on 15 magnetic insulators, beside four in which it gave no value or didn't finish, the electronic permittivity was typically 6% from the measured one, and no crystal's mean error was much over 10%, except in two compounds of Eu, whose values were 20 and 51% too high."}, "notes": ["The indices and the reflectance, at normal incidence, hold well below the gap and above the vibrations, and the polarisability is by Clausius and Mossotti's relation. A single permittivity is a mean over directions, and the single index and the reflectance follow from the mean electronic permittivity. The principal indices are listed lowest first, and the birefringence is their spread.", "Tensors have x along a and y in the plane of a and b, and a Born tensor is that of the atom at its site's listed position, with a row for each direction of the field. An element's sites are numbered in the structure's order.", "The structure's stability wasn't tested in HSE06.", "The remaining notes are on the crystal's structure and ground state.", "In our tests on oxides, the gap in r²SCAN with a U missed measured ones by 0.5 eV on average, and was about as often too wide as too narrow.", "r²SCAN+U can choose the wrong magnetic order, or give one to a crystal that really has none."], "values": {"electronic_permittivity": 2.65, "refractive_index": 1.63, "principal_refractive_indices": [1.617, 1.632, 1.635], "birefringence": 0.017, "reflectance_below_the_gap": 0.057, "electronic_polarisability_Å3_per_formula_unit": 9.3, "electronic_permittivity_tensor": [[2.62, 0, -0.01], [0, 2.67, 0], [-0.01, 0, 2.66]], "born_charges_e": [{"site": "Fe1", "mean": 2.44, "tensor": [[2.29, -0.05, -0.21], [-0.16, 2.43, 0.15], [-0.32, 0.58, 2.61]]}, {"site": "Fe2", "mean": 2.59, "tensor": [[2.39, 0, -0.32], [0, 2.66, 0], [0.02, 0, 2.73]]}, {"site": "P1", "mean": 3.67, "tensor": [[3.54, 0.36, 0.14], [-0.35, 3.94, 0.24], [0.13, -0.43, 3.53]]}, {"site": "P2", "mean": 3.71, "tensor": [[3.56, -0.61, 0.38], [0.01, 3.81, 0.23], [0.26, 0.26, 3.75]]}, {"site": "O1", "mean": -1.55, "tensor": [[-1.21, -0.58, 0.41], [-0.39, -1.93, 0.57], [0.3, 0.74, -1.53]]}, {"site": "O2", "mean": -1.63, "tensor": [[-1.99, -0.04, 0.29], [-0.36, -1.34, 0.44], [0.38, 0.2, -1.56]]}, {"site": "O3", "mean": -1.76, "tensor": [[-1.63, 0.78, -0.59], [0.81, -2.08, 0.88], [-0.55, 0.76, -1.56]]}, {"site": "O4", "mean": -1.73, "tensor": [[-1.4, 0.63, -0.6], [0.56, -1.93, 0.89], [-0.58, 0.97, -1.86]]}, {"site": "O5", "mean": -1.63, "tensor": [[-2.14, -0.58, 0.07], [-0.44, -1.49, 0.35], [-0.12, 0.22, -1.27]]}, {"site": "O6", "mean": -1.59, "tensor": [[-1.09, 0.23, 0.17], [0.25, -1.53, -0.74], [0.32, -0.82, -2.16]]}]}, "structure": {"cell": {"a": 11.972, "b": 8.397, "c": 9.97, "beta": 118.84}, "sites": [["Fe", "4c", 0.25, 0.25, 0], ["Fe", "4e", 0, 0.5501, 0.25], ["P", "8f", 0.0108, 0.2352, 0.4779], ["P", "8f", 0.1942, 0.0056, 0.6974], ["O", "8f", 0.0371, 0.3744, 0.4083], ["O", "8f", 0.0452, 0.2591, 0.9166], ["O", "8f", 0.0777, 0.113, 0.1548], ["O", "8f", 0.1401, 0.1362, 0.5644], ["O", "8f", 0.2029, 0.4197, 0.8187], ["O", "8f", 0.2273, 0.077, 0.8471]], "relaxed_in": "r²SCAN+U (U = 2.5 eV on Fe)", "starting_structure": "a measured one from the Crystallography Open Database"}, "ground_state": {"method": "r²SCAN+U", "program": "dft", "energy_above_hull_meV_per_atom": 0, "magnetic_order": "antiferromagnetic"}, "run_times": {"this_property": ["HSE06 single point (72 atoms, 4 k-points, spin-polarised): 25 min on 16 vCPUs (AMD EPYC).", "HSE06 DFPT permittivity and Born charges with their ground state (72 atoms, 4 k-points, spin-polarised): 73 min on 32 vCPUs (AMD EPYC).", "Together these used 46 vCPU-hours."]}}